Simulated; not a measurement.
{"formula": "SrHfSi3O9", "space_group": "P-6c2", "property": "electronic permittivity and Born charges", "method": {"name": "HSE06 perturbation theory, with the ions held, on the structure from r²SCAN", "program": "dft", "known_error": "In our tests of HSE06 on 19 crystals without moments, the electronic permittivity was typically 2% from the measured one, and at worst 35% too low."}, "notes": ["The indices and the reflectance, at normal incidence, hold well below the gap and above the vibrations, and the polarisability is by Clausius and Mossotti's relation. A single permittivity is a mean over directions, and the single index and the reflectance follow from the mean electronic permittivity. The principal indices are listed lowest first, and the birefringence is their spread.", "Tensors have x along a and y in the plane of a and b, and a Born tensor is that of the atom at its site's listed position, with a row for each direction of the field. An element's sites are numbered in the structure's order.", "The structure's stability wasn't tested in HSE06.", "The values leave out spin–orbit coupling.", "The remaining notes are on the crystal's structure and ground state.", "The gap in r²SCAN is typically 20 to 30% too narrow, by our tests."], "structure": {"cell": {"a": 6.622, "c": 10.036}, "sites": [["Sr", "2a", 0, 0, 0], ["Hf", "2c", "1/3", "2/3", 0], ["Si", "6k", 0.4333, 0.052, 0.25], ["O", "6k", 0.419, 0.2912, 0.25], ["O", "12l", 0.0877, 0.394, 0.1157]], "relaxed_in": "r²SCAN", "starting_structure": "a guess, made by putting other elements into another crystal's structure, and relaxing or resizing it with learned potentials"}, "values": {"electronic_permittivity": 2.7, "refractive_index": 1.64, "principal_refractive_indices": [1.639, 1.639, 1.65], "birefringence": 0.011, "reflectance_below_the_gap": 0.059, "electronic_polarisability_Å3_per_formula_unit": 16.4, "electronic_permittivity_tensor": [[2.69, 0, 0], [0, 2.69, 0], [0, 0, 2.72]], "born_charges_e": [{"site": "Sr", "mean": 2.55, "tensor": [[2.74, 0, 0], [0, 2.74, 0], [0, 0, 2.17]]}, {"site": "Hf", "mean": 4.83, "tensor": [[4.62, 0, 0], [0, 4.62, 0], [0, 0, 5.25]]}, {"site": "Si", "mean": 3.33, "tensor": [[2.83, -0.03, 0], [0.37, 3.75, 0], [0, 0, 3.4]]}, {"site": "O1", "mean": -1.77, "tensor": [[-1.4, 0.44, 0], [0.26, -2.77, 0], [0, 0, -1.14]]}, {"site": "O2", "mean": -2.01, "tensor": [[-1.66, -0.34, 0.72], [-0.37, -2.0, 0.44], [0.75, 0.54, -2.37]]}]}, "ground_state": {"method": "r²SCAN", "program": "dft", "energy_above_hull_meV_per_atom": 2, "magnetic_order": "none"}, "run_times": {"this_property": ["HSE06 single point (28 atoms, 18 k-points): 43 s on 16 vCPUs (Intel Xeon).", "HSE06 DFPT permittivity and Born charges with their ground state (28 atoms, 18 k-points, further k-points of its own for the field's response): 88 s on 32 vCPUs (AMD EPYC).", "Together these used 58 vCPU-minutes."]}}